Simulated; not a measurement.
{"formula": "Cu2Ga2Te3S", "space_group": "C2", "property": "self-trapping of a carrier as a small polaron", "of": {"carrier": "hole"}, "method": {"name": "r²SCAN+rVV10 supercell at one k-point, searched from several distortions in PBEsol, with the carrier's self-interaction avoided by taking its energy from an orbital of the distorted, neutral cell and its forces from a run with a twentieth of it", "program": "VASP 6.6.1, with our DFT code for the permittivities", "known_error": "In 34 cases in oxides and halides, of which only three were free holes, it agreed with measurement on whether a carrier traps itself."}, "notes": ["A starting distortion around a single atom was calculated for Cu, Te and S, and for no other element.", "Only a few of the crystal's bonds and sites were distorted, so a trap elsewhere isn't ruled out.", "The values leave out spin–orbit coupling.", "The remaining notes are on the crystal's structure and ground state.", "r²SCAN+rVV10 puts Cu's and Ag's filled d levels too high, so such a compound's gap is typically 0.6 to 1.1 eV too narrow, and can close."], "values": {"trapping_energy_eV": 0.0}, "structure": {"cell": {"a": 12.885, "b": 5.837, "c": 5.816, "beta": 116.17}, "sites": [["Cu", "4c", 0.113, 0, 0.8357], ["Ga", "4c", 0.1194, 0.4545, 0.3866], ["Te", "2a", 0, 0.7312, 0], ["Te", "4c", 0.2495, 0.7221, 0.7656], ["S", "2b", 0, 0.2252, 0.5]], "relaxed_in": "r²SCAN+rVV10", "starting_structure": "a calculated one, made by putting other elements into a structure from the Materials Project or the Crystallography Open Database and relaxing it with the learned potential PET-OMat"}, "ground_state": {"method": "r²SCAN+rVV10", "program": "our DFT code", "energy_above_hull_meV_per_atom": 29, "magnetic_order": "none"}, "notes_on_the_results": {"notes": ["The supercell has 48 atoms, and its images lie 10.9 Å apart. In that cell, at one mean-value k-point, away from Γ, VASP relaxed seven starting distortions with PBEsol, in which none bound the hole, and then the likeliest of them with r²SCAN+rVV10. In r²SCAN+rVV10, at that k-point, the undistorted cell's highest filled orbital is 44% on Cu, 40% on Te, 9% on S and 7% on Ga, counting only what lies within spheres about the atoms.", "No self-trapped hole was found. From the likeliest starting structure it spread too far to count as localised in both functionals, even when the forces that it exerts on the atoms were artificially increased. So the trapping energy is given as 0. A large polaron, wider than the cell, isn't ruled out."]}, "run_times": {"this_property": ["Our DFT code, r²SCAN single point, 2 runs (8 atoms): 10 s (48 k-points) and 20 s (200 k-points) on 4 vCPUs (AMD EPYC).", "Our DFT code, r²SCAN single point with band energies (8 atoms, 135 k-points, bands at 179 k-points): 17 s on 16 vCPUs (AMD EPYC).", "Our DFT code, r²SCAN single point with band energies (8 atoms, 135 k-points, bands at 5 k-points): 18 s on 4 vCPUs (AMD EPYC).", "Our DFT code, r²SCAN DFPT Γ-point phonons, permittivity and Born charges with their ground state (8 atoms, 135 k-points, 320-point k-mesh for the density and further k-points of its own for the field's response): 5.6 min on 4 vCPUs (AMD EPYC 9R45)."]}}